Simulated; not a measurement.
{"material": "CaCu2Si2", "space_group": "I4/mmm (139)", "method": "Plane-wave PAW DFT in our DFT code, on a perfect, fully ordered crystal, which may really be disordered, or stable only at another pressure or temperature. The main method, r²SCAN, relaxed it at 0 K within its space group, and searched its primitive cell for a lower electronic or magnetic state. Its Fermi surface is in r²SCAN, PBEsol, LAK (the meta-GGA of Lebeda, Aschebrock and Kümmel) and HSE06, all from that structure and any moments, with no further search. Spin–orbit coupling is left out unless it's named. The interpolated bands were cut into sheets at a row of energies, for a thermal mean at 295 K, and Chambers's formula was summed over the electrons' semiclassical orbits on them, without magnetic breakdown. Except in any section on phonons, the scattering isn't calculated. Every state is assumed to have either the same mean free path λ or the same relaxation time, whose size then cancels from the weak-field Hall coefficient.", "definitions": "The Hall tensor R is that of E = (R B) × J, and is negative for electrons. Its mean is a third of its trace. The Hall density is 1/|eR|, from that mean, and counts the carriers only for a single round pocket. ρλ is the resistivity times an equal path, and its mean is that of the mean conductivity. The Hall mobility is the size of the mean R over the mean resistivity, so in an anisotropic metal it mixes directions. It's left out where the anisotropy is extreme, or puts it above the mobility for every choice of axes. The ballistic conductance is per area of the named plane. x lies along a, y in the plane of a and b, and z at right angles to both.", "tests": "Our tests, as shares of a Hall tensor's largest component (or of 0.5e-10 m³/C, if that is more), for assumed scattering: in the main method, finer meshes and sheets moved about 4,000 metals' tensors at 0 K by a median 0.3%, about one in 100 by over 10%, and the worst by 56%. Our own sum over the triangles stands in for the orbits where the usual sheets failed, where ρλ differs over tenfold between directions, or where the tensors at 0 and 295 K lie very far apart. In PBEsol, VASP with BoltzTraP2 repeated 131 cells of up to 8 atoms within a median 2.5% for equal paths and 5% for equal times, though a tenth were over about 20% off, and the worst 73%. The finer settings moved the mean transverse magnetoresistance at 100 T nm by a median 0.3% of itself and up to 20%, where it's over 0.001%. HSE06's k-mesh is twice as coarse as the others', and neither it nor the phonons' meshes were tested.", "lab_check": "Our Hall coefficients missed their lab check, which was fixed beforehand for equal paths. In 15 nonmagnetic compounds at room temperature, two of them silicides and none an aluminide, the main method's differed from the measured ones by a median 59%, with one sign wrong, and 5 of 14 elements' signs were wrong too. For equal times the compounds' differed by 57%, with no sign wrong. With the phonons' own scattering they differed by 39%, with no sign wrong, in the 14 that gave a value. Most of the measurements are of films or were read off figures, and three doubtful ones were left out. Other studies of three of our worst misses, which we looked for only afterwards, differ from those used by up to tenfold and lie nearer to ours, so these figures may overstate our errors up to twofold.", "series": ["Crystals in I4/mmm with 2 Cu, 2 Si and 1 X in the primitive cell: Hall coefficients", "Crystals in I4/mmm with 1 Ca, 2 Si and 2 X in the primitive cell: Hall coefficients", "Crystals in I4/mmm with 1 Ca, 2 Cu and 2 X in the primitive cell: Hall coefficients"], "doubts": ["Some of these results are doubtful; see the notes after them."], "with_the_phonons'_scattering": "Its phonons weren't calculated, so its stability is unchecked too.", "Hall_coefficient_at_295_K_for_assumed_scattering_1e-10_m3_C": {"r²SCAN": {"equal_mean_free_paths": {"field along a": 1.05, "field along c": -0.073, "mean": 0.676}, "equal_relaxation_times": {"field along a": 0.262, "field along c": -0.606, "mean": -0.027}}, "PBEsol": {"equal_mean_free_paths": {"field along a": 1.11, "field along c": 0.01, "mean": 0.743}, "equal_relaxation_times": {"field along a": 0.347, "field along c": -0.398, "mean": 0.098}}, "LAK": {"equal_mean_free_paths": {"field along a": 1.09, "field along c": -0.066, "mean": 0.703}, "equal_relaxation_times": {"field along a": 0.213, "field along c": -0.695, "mean": -0.089}}, "HSE06": {"equal_mean_free_paths": {"field along a": 1.0, "field along c": -0.063, "mean": 0.649}, "equal_relaxation_times": {"field along a": 0.055, "field along c": -0.534, "mean": -0.141}}}, "its_mean_for_equal_paths": {"sign": "All 4 methods with a value have it positive, though they share that assumption.", "range_across_methods_1e-10_m3_C": 0.094, "as_percent_of_their_mean_size": 14.0, "equal_times_give_the_opposite_sign_in": ["LAK", "HSE06"]}, "from_that_mean": {"r²SCAN": {"sign": "as of holes", "Hall_density_1e22_per_cm3": 9.23, "Hall_density_per_atom": 1.48, "Hall_mobility_for_each_nm_of_path_cm2_V_s": 0.549}, "PBEsol": {"sign": "as of holes", "Hall_density_1e22_per_cm3": 8.4, "Hall_density_per_atom": 1.35, "Hall_mobility_for_each_nm_of_path_cm2_V_s": 0.611}}, "by_band_in_r²SCAN_for_equal_paths": {"about": "The bands near the Fermi level, upwards in energy, but for those with next to no part. Two that a screw axis sticks together on a face of the zone count as one.", "bands": [{"percent_of_the_conductivity": 9.0, "part_of_the_mean_Hall_coefficient_1e-10_m3_C": 0.565}, {"percent_of_the_conductivity": 50.8, "part_of_the_mean_Hall_coefficient_1e-10_m3_C": 1.09}, {"percent_of_the_conductivity": 40.2, "part_of_the_mean_Hall_coefficient_1e-10_m3_C": -0.983}]}, "magnetoresistance": {"about": "The rise of the resistivity in a field, in % and to no finer than 0.001, for equal paths. It depends only on the field times the path. A mean is over fields and currents along x, y and z. These values have no lab check.", "transverse_mean": {"r²SCAN": {"100 T nm": 0.49, "1000 T nm": 19.0}, "PBEsol": {"100 T nm": 0.5, "1000 T nm": 19.0}, "LAK": {"100 T nm": 0.47, "1000 T nm": 19.0}, "HSE06": {"100 T nm": 0.48, "1000 T nm": 19.0}}, "longitudinal_mean": {"r²SCAN": {"100 T nm": 0.2, "1000 T nm": 9.1}, "PBEsol": {"100 T nm": 0.2, "1000 T nm": 9.1}, "LAK": {"100 T nm": 0.19, "1000 T nm": 9.1}, "HSE06": {"100 T nm": 0.2, "1000 T nm": 9.1}}, "in_r²SCAN_at_100_T_nm": {"field along x": {"current along x": 0.19, "current along y": 0.44, "current along z": 0.72}, "field along y": {"current along x": 0.44, "current along y": 0.19, "current along z": 0.72}, "field along z": {"current along x": 0.3, "current along y": 0.3, "current along z": 0.21}}}, "Fermi_surface": {"r²SCAN": {"rho_lambda_1e-16_ohm_m2": {"along a": 14.0, "along c": 9.9, "mean": 12.3}, "mean_speed_1e5_m_s": 8.8, "ballistic_conductance_1e15_S_m2": {"(001)": 0.676, "(100)": 0.562, "(110)": 0.555, "(101)": 0.59, "(111)": 0.569}}, "PBEsol": {"rho_lambda_1e-16_ohm_m2": {"along a": 14.0, "along c": 9.64, "mean": 12.2}, "mean_speed_1e5_m_s": 8.48, "ballistic_conductance_1e15_S_m2": {"(001)": 0.692, "(100)": 0.563, "(110)": 0.559, "(101)": 0.595, "(111)": 0.574}}, "LAK": {"rho_lambda_1e-16_ohm_m2": {"along a": 14.1, "along c": 10.1, "mean": 12.4}, "mean_speed_1e5_m_s": 8.71, "ballistic_conductance_1e15_S_m2": {"(001)": 0.664, "(100)": 0.559, "(110)": 0.551, "(101)": 0.586, "(111)": 0.565}}, "HSE06": {"rho_lambda_1e-16_ohm_m2": {"along a": 14.1, "along c": 10.0, "mean": 12.4}, "mean_speed_1e5_m_s": 10.1, "ballistic_conductance_1e15_S_m2": {"(001)": 0.672, "(100)": 0.559, "(110)": 0.554, "(101)": 0.586, "(111)": 0.568}}}, "at_0_K": {"Hall_coefficient_1e-10_m3_C": {"r²SCAN": {"equal_mean_free_paths": {"field along a": 1.08, "field along c": -0.094, "mean": 0.687}, "equal_relaxation_times": {"field along a": 0.271, "field along c": -0.628, "mean": -0.029}}}, "largest_change_of_a_component_with_finer_meshes_and_sheets_in_r²SCAN": {"equal_mean_free_paths": {"1e-10_m3_C": 0.002, "percent_of_the_largest_component": 0.2}, "equal_relaxation_times": {"1e-10_m3_C": 0.001, "percent_of_the_largest_component": 0.2}}}, "copper_calculated_likewise": {"Hall_coefficient_at_295_K_1e-10_m3_C": {"with_the_phonons'_scattering": {"r²SCAN": -0.399, "PBEsol": -0.389, "RPBE": -0.477}, "equal_mean_free_paths": {"r²SCAN": -0.357, "PBEsol": -0.358, "LAK": -0.35, "HSE06": -0.375}, "equal_relaxation_times": {"r²SCAN": -0.452, "PBEsol": -0.453, "LAK": -0.444, "HSE06": -0.472}}, "transverse_magnetoresistance_at_100_T_nm_percent": {"r²SCAN": 0.027, "PBEsol": 0.027, "LAK": 0.027, "HSE06": 0.028}}, "structure_in_r²SCAN": {"conventional_cell": {"lengths_A": [4.0353, 4.0353, 9.8507], "angles_deg": [90.0, 90.0, 90.0]}, "primitive_vectors_A": [[-2.0176, 2.0176, 4.9253], [2.0176, -2.0176, 4.9253], [2.0176, 2.0176, -4.9253]], "fractional_sites": [["Ca", 0.0, 0.0, 0.0], ["Cu", 0.75, 0.25, 0.5], ["Cu", 0.25, 0.75, 0.5], ["Si", 0.3797, 0.3797, 0.0], ["Si", 0.6203, 0.6203, 0.0]]}, "notes_on_the_results": {"doubts": ["In HSE06 the program warned of a possible lower state, with a gap or unpaired spins, though true metals can get that warning too. None was searched for."]}, "run_times": ["r²SCAN relaxation of the crystal, with a search for lower electronic states, in our DFT code (5 atoms): 598 s on 32 vCPUs (Intel Xeon).", "r²SCAN Fermi sheets at 295 K, with their orbits in a magnetic field, in our DFT code (5 atoms): 297 s on 16 vCPUs (AMD EPYC 9755).", "r²SCAN Fermi sheets at 0 K, with their orbits in a magnetic field, in our DFT code, 2 runs (5 atoms): 53 to 55 s each on 16 vCPUs (Intel Xeon).", "PBEsol Fermi sheets at 295 K, with their orbits in a magnetic field, in our DFT code (5 atoms): 147 s on 16 vCPUs (Intel Xeon).", "LAK Fermi sheets at 295 K, with their orbits in a magnetic field, in our DFT code (5 atoms): 103 s on 16 vCPUs (AMD EPYC).", "HSE06 Fermi sheets at 295 K, with their orbits in a magnetic field, in our DFT code (5 atoms): 165 s on 16 vCPUs (AMD EPYC)."]}